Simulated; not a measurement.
{"material": "amorphous Al₈₆Hf₁₄ oxide", "nominal_atomic_percent": {"Al": 33.46, "Hf": 5.45, "O": 61.09}, "how_its_cells_were_made": "The learned potential PET-MAD-S 1.6 cooled 6 melts of about 102 atoms (starting temperature 3000 to 3700 K) at 67 to 81 K/ps, with its pressure corrected to DFT's, to 45% of their starting temperature, and then to 300 K in a few ps. VASP, in r²SCAN+rVV10 without spin, then relaxed each glass's atoms and volume at 0 K. Springs kept the hot anions from pairing. So fast a quench leaves more disorder than a real glass has, and the composition may really crystallise or unmix.", "cell": "Number 1 of 6. One cell's values scatter about the glass's.", "atoms_in_the_cell": {"Al": 34, "Hf": 5, "O": 61}, "structure": {"method": "A learned potential's quench, last relaxed in r²SCAN+rVV10 by our DFT code.", "cubic_cell_side_angstrom": 10.293, "positions_angstrom": {"Al": [[3.89, 4.09, 4.82], [8.35, 3.49, 8.13], [6.53, 4.11, 3.61], [6.09, 1.95, 7.21], [10.26, 3.09, 1.41], [1.62, 9.6, 7.13], [1.88, 1.23, 1.33], [0.26, 9.32, 9.98], [5.47, 0.77, 9.97], [0.8, 1.99, 8.74], [4.14, 6.73, 3.16], [9.89, 7.48, 7.54], [6.41, 4.78, 6.6], [4.5, 0.01, 6.57], [7.08, 0.97, 4.24], [1.39, 2.36, 5.91], [10.0, 0.69, 3.6], [0.11, 5.91, 10.2], [3.72, 3.97, 7.99], [8.94, 7.9, 1.39], [8.24, 0.29, 8.72], [2.8, 5.85, 0.1], [7.64, 8.89, 6.31], [7.34, 6.39, 9.04], [2.4, 9.22, 3.99], [6.02, 6.4, 1.14], [5.34, 7.35, 6.22], [7.39, 6.93, 3.82], [7.85, 4.01, 0.64], [8.21, 0.7, 1.29], [1.34, 5.36, 3.03], [0.94, 4.6, 7.69], [10.12, 8.0, 4.42], [3.06, 9.02, 1.15]], "Hf": [[9.28, 3.76, 4.74], [2.41, 6.54, 5.78], [4.07, 1.37, 3.62], [4.35, 8.29, 8.83], [4.49, 3.66, 1.19]], "O": [[9.18, 9.56, 0.9], [3.24, 9.69, 7.73], [5.93, 7.02, 2.8], [9.27, 8.01, 5.95], [10.2, 1.88, 4.87], [7.16, 0.33, 10.17], [7.69, 1.85, 7.95], [7.77, 0.13, 5.58], [8.82, 7.74, 3.16], [0.8, 6.27, 6.95], [4.88, 3.38, 3.33], [0.64, 8.7, 8.3], [2.98, 5.32, 3.85], [2.82, 0.1, 2.57], [0.12, 7.58, 0.48], [8.52, 2.44, 1.07], [3.04, 7.62, 10.19], [1.74, 8.52, 5.68], [9.9, 0.65, 9.2], [4.18, 7.27, 4.87], [5.59, 4.84, 5.05], [5.78, 0.69, 3.08], [6.51, 4.55, 1.69], [4.26, 5.82, 1.49], [5.41, 3.56, 7.47], [5.73, 6.99, 9.73], [1.15, 1.01, 7.09], [8.14, 8.97, 8.04], [0.17, 4.03, 3.07], [6.82, 7.68, 5.24], [5.53, 2.38, 0.27], [1.74, 9.99, 0.39], [0.58, 9.47, 3.77], [7.53, 2.74, 4.16], [5.43, 1.39, 5.68], [0.42, 1.54, 2.26], [3.17, 2.36, 1.85], [3.81, 7.07, 7.36], [5.16, 0.89, 8.22], [9.51, 4.63, 0.71], [1.18, 2.45, 0.15], [3.53, 10.19, 5.01], [8.35, 0.49, 3.03], [5.62, 8.94, 6.98], [4.47, 9.71, 0.21], [3.0, 8.02, 2.69], [1.47, 5.46, 9.18], [7.74, 6.8, 0.71], [10.03, 3.41, 8.38], [9.12, 6.4, 8.72], [0.85, 6.58, 4.18], [0.59, 3.97, 5.98], [7.41, 4.48, 9.28], [6.47, 6.31, 7.38], [7.93, 5.24, 3.94], [8.03, 4.12, 6.52], [1.59, 5.53, 1.34], [3.32, 4.79, 6.43], [3.84, 4.51, 9.68], [2.89, 2.6, 4.95], [2.16, 3.11, 7.88]]}}, "density": {"method": "The volume that VASP's r²SCAN+rVV10 gave after the learned potential's quench.", "known_error": "It was 4% from the measured density (root mean square) in 45 oxide glasses and dense films.", "g_per_cm3": 4.24}, "thermal_conductivity": {"method": "Calculated by the harmonic theory of Allen and Feldman, in r²SCAN+rVV10 without spin, by our plane-wave PAW DFT code. That relaxed the cell's atoms again at its volume, to 0.003 eV/Å, and found its force constants by perturbation theory, at 500 eV and Γ. They were interpolated to 4×4×4 wavevectors, with the long-ranged forces of the Born charges. A mode's diffusivity sums its couplings to the others by the heat flux, and we gave that sum's delta function a Gaussian's standard deviation of 1.5 meV, which is four spacings of the lower half of the modes. The modes have Bose–Einstein statistics, and the structure is frozen at every temperature. Anharmonicity, the long free paths of sound waves, any electrons' heat and a film's interfaces are left out.", "known_error": "It usually reads low, and it failed its check on films. For about 55 bulk oxide glasses at room temperature, it gave a median 0.8 of the measured value, and 0.65 to 1.1 for eight in ten. About a quarter of those were measured as diffusivities, which we multiplied by our own heat capacities. For 19 oxide and nitride films the median was 0.8 too, but that range was 0.5 to 1.6, and it predicted the changes between one laboratory's films no better than assuming none. In–Zn and In–Ga–Zn oxides read 0.45 to 0.75, and no oxide of Hf or Zr could be checked. Other temperatures are nearly unchecked, and the cold values can be much lower still, as Si₃N₄'s was at 100 K.", "at_300_k_w_per_m_k": 1.27, "along_x_y_and_z_at_300_k_w_per_m_k": [1.29, 1.26, 1.24], "by_temperature_w_per_m_k": {"100 K": 0.452, "150 K": 0.738, "200 K": 0.967, "250 K": 1.14, "300 K": 1.27, "400 K": 1.43, "500 K": 1.53, "600 K": 1.58}}, "dielectric_response": {"method": "Perturbation theory in r²SCAN+rVV10 by our DFT code, on a shifted 2×2×2 mesh, with the ions' part from the harmonic modes at Γ. One soft mode can dominate that part in a cell.", "known_error": "These weren't themselves checked against measurements. In 356 oxide cells both constants were a median 2% above those of a method in VASP, whose static constant erred by about 25% against measured oxides. That one was 1.6 to 1.8 times too high for five of nine films with much La or Zr, and only 0.4 to 0.6 of the four highest measured constants, those of Nb₂O₅, SrTa₂O₆, LaLuO₃ and a bismuth borate.", "electronic_dielectric_constant": 3.05, "static_dielectric_constant": 10.0, "mean_born_charges_e": {"Al": 2.82, "Hf": 4.53, "O": -1.94}}, "run_times": ["r²SCAN+rVV10 relaxation, perturbation theory with a field and Allen–Feldman sums in our DFT code (100 atoms): 324 s on 16 vCPUs (AMD EPYC)."]}